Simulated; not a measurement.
{"formula": "Mg2Ag3Au3", "space_group": "Immm", "property": "relaxed structure and formation energy", "method": {"name": "r²SCAN", "program": "dft", "known_error": "On alloys and other crystals with few anions or none in our tests, it missed measured formation enthalpies by 0.05 eV per atom and volumes by 1.5% on average. Its competing phases and elements may have used any of our builds. Put on one zero, their energies agreed within 0.13 meV per atom in nine of ten, but about one magnetic run in fifty ended in another state."}, "notes": ["A learned potential took the relaxation's first steps, and DFT finished it. No distortion of lower symmetry was looked for, except any that an order of spins or orbitals brings, so the crystal may be unstable against one.", "The values with spin–orbit coupling rest on a further run, with no atom moved. All the others leave it out.", "The hull is built from a list of measured and predicted phases of these elements, in the same method. Most of those were relaxed by a learned potential and then loosely by DFT, which in a few left the potential's cell as it was.", "In our tests the cohesive energies of 22 transition metals missed by 0.4 eV per atom on average, and a compound carries its elements' errors in proportion.", "The states at the Fermi level are averaged over about 0.1 eV.", "A label such as Ag1 counts that element's sites, in the structure's order.", "The formation energy is relative to hcp Mg, fcc Ag and fcc Au.", "Our list of phases has no other structure of this formula, so none was compared."], "caution": "Some of these results are doubtful; see the notes after them.", "values": {"formation_energy_eV_per_atom": -0.27, "energy_above_hull_meV_per_atom": 65, "cohesive_energy_eV_per_atom": 3.06, "band_gap_eV": 0.0, "states_at_fermi_level_per_eV_per_atom": 0.27, "unenhanced_sommerfeld_coefficient_mJ_per_K2_per_mol_of_atoms": 0.65, "density_g_per_cm3": 11.41, "volume_Å3_per_atom": 17.52, "magnetic_order": "none", "formation_energy_with_spin_orbit_eV_per_atom": -0.271, "band_gap_with_spin_orbit_eV": 0.0, "states_at_fermi_level_with_spin_orbit_per_eV_per_atom": 0.28, "dimensions_of_bonding": 3, "is_polar": false, "nearest_neighbours_Å": {"Mg–Au": 2.77, "Ag–Ag": 2.83, "Ag–Au": 2.83}, "neighbours": {"Mg": "5 Au (2 at 2.77, 2 at 2.81 and 1 at 3.01 Å) and 5 Ag (2 at 2.84, 2 at 2.87 and 1 at 3.08 Å)", "Ag1": "4 Ag at 2.83 Å, 4 Au at 2.90 Å and 2 Mg at 3.08 Å", "Ag2": "3 Ag (2 at 2.83 and 1 at 3.00 Å), 3 Au (2 at 2.83 and 1 at 2.97 Å) and 4 Mg (2 at 2.84 and 2 at 2.87 Å)", "Au1": "4 Ag at 2.83 Å, 4 Au at 2.90 Å and 2 Mg at 3.01 Å", "Au2": "4 Mg (2 at 2.77 and 2 at 2.81 Å), 3 Au (2 at 2.90 and 1 at 3.25 Å) and 3 Ag (2 at 2.90 and 1 at 2.97 Å)"}, "shortest_distances_of_other_pairs_Å": {"Mg–Mg": 3.39}, "lowest_mixture_of_other_formulas": [{"formula": "Ag3Au", "space_group": "Pm-3m", "share_of_atoms": 0.5, "formation_energy_eV_per_atom": -0.059, "structure_is_from": "the Materials Project"}, {"formula": "MgAu", "space_group": "Pm-3m", "share_of_atoms": 0.5, "formation_energy_eV_per_atom": -0.61, "structure_is_from": "the Materials Project"}], "energy_above_that_mixture_meV_per_atom": 65}, "structure": {"cell": {"a": 4.799, "b": 4.792, "c": 12.187}, "sites": [["Mg", "4i", 0, 0, 0.2529], ["Ag", "2a", 0, 0, 0], ["Ag", "4j", 0.5, 0, 0.3769], ["Au", "2c", 0.5, 0.5, 0], ["Au", "4j", 0.5, 0, 0.1335]], "relaxed_in": "r²SCAN", "before_relaxation": {"source": "a calculated one from the Alexandria database", "space_group": "Immm", "cell": {"a": 4.89, "b": 4.893, "c": 12.086}, "sites": [["Mg", "4i", 0, 0, 0.2532], ["Ag", "2a", 0, 0, 0], ["Ag", "4j", 0.5, 0, 0.3762], ["Au", "2c", 0.5, 0.5, 0], ["Au", "4j", 0.5, 0, 0.1325]]}}, "notes_on_the_results": {"notes": ["In a separate calculation of its elastic constants at 0 K, a strain lowered the structure's energy, so it came out mechanically unstable. These values are for it undistorted.", "No lower state came from starting with parallel spins."]}, "run_times": {"relaxation_and_ground_state": ["The learned potential PET-MAD, first guess at the structure, which DFT may not use (8 atoms): 12 s on 4 vCPUs (Intel Xeon).", "r²SCAN single point, 5 runs (8 atoms): from 10 s (240 k-points, light settings) to 27 s (768 k-points) on 4 vCPUs (AMD EPYC), summing to 74 s.", "r²SCAN relaxation, 2 runs (8 atoms): 11 s (256 k-points, 8 steps) and 18 s (768 k-points, 5 steps) on 16 vCPUs (AMD EPYC).", "r²SCAN single point with band energies (8 atoms, 320 k-points, bands at 258 k-points): 14 s on 16 vCPUs (AMD EPYC).", "r²SCAN single point with density of states (8 atoms, 144 k-points, 1,152-point k-mesh for the density of states): 24 s on 4 vCPUs (AMD EPYC).", "r²SCAN+SOC single point with density of states (8 atoms, 144 k-points, 1,152-point k-mesh for the density of states): 16 s on 16 vCPUs (AMD EPYC).", "Together these used 23 vCPU-minutes."]}}